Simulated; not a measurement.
{"formula": "NiPt3Zn4", "space_group": "I4/mmm", "property": "plasma frequency and Fermi velocity", "method": {"name": "r²SCAN", "program": "The DFT code and BoltzTraP2 26.3.1", "known_error": "In our tests on 28 metals, its plasma frequencies missed the measured ones by 13% in the median and were mostly too high, most of all in the magnets Fe and FeSn, at 1.7 and 2.6 times the measured."}, "notes": ["BoltzTraP2 interpolated the bands from 180 irreducible k-points. The sums over the Fermi surface are at 300 K, without spin–orbit coupling. The plasma frequency is Drude's, unscreened. All electrons are taken to have one mean free path λ, which isn't calculated. Correlations that make electrons heavier are left out."], "structure": {"cell": {"a": 3.978, "c": 13.739}, "sites": [["Ni", "2a", 0, 0, 0], ["Pt", "2b", 0, 0, 0.5], ["Pt", "4e", 0, 0, 0.2483], ["Zn", "8g", 0, 0.5, 0.1214]], "relaxed_in": "r²SCAN", "starting_structure": "a calculated one from the Alexandria database"}, "values": {"plasma_frequency_eV": 7.07, "rms_fermi_velocity_1e5_m_per_s": 10.7, "resistivity_times_mean_free_path_1e-16_ohm_m2": 11.0, "lowest_plasma_frequency_eV": 6.22, "highest_plasma_frequency_eV": 8.53, "resistivity_times_mean_free_path_along_best_axis_1e-16_ohm_m2": 7.56, "resistivity_times_mean_free_path_along_worst_axis_1e-16_ohm_m2": 14.2}, "ground_state": {"method": "r²SCAN", "program": "dft", "energy_above_hull_meV_per_atom": 10, "magnetic_order": "none"}, "notes_on_the_results": {"notes": ["The plasma frequency is 6.22 eV in the ab plane and 8.53 along c, with a root mean square of 7.07. On their own k-mesh, these sums have 0.23 states per eV and atom at the Fermi level.", "The resistivity times λ is 14.2 × 10⁻¹⁶ Ω m² in the ab plane and 7.56 along c, with a harmonic mean of 11.0."]}, "run_times": {"this_property": ["r²SCAN single point with band energies, 2 runs (8 atoms, 400 k-points): 12 s (bands at 87 k-points) and 19 s (bands at 180 k-points) on 4 vCPUs (AMD EPYC).", "r²SCAN single point with band energies (8 atoms, 400 k-points, bands at 320 k-points): 12 s on 16 vCPUs (AMD EPYC).", "BoltzTraP2, band interpolation and Boltzmann transport, 2 runs (8 atoms, 6 bands): 11 s (87 irreducible k-points) and 12 s (180 irreducible k-points) on 4 vCPUs (AMD EPYC).", "Together these used 6.8 vCPU-minutes."]}}